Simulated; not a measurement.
{"guest": "Ir", "face": "Rh(111)", "about": "Ir in place of Rh, from the face inwards. That bears on whether it gathers at the face of a growing film of Rh, or is buried in it. The face was cut from the crystal with a = 3.81 Å. In r²SCAN+rVV10 a thinner clean slab has a lower magnetic state, which isn't used.", "method": "Plane-wave PAW DFT in VASP 6.6.1, with its usual datasets at 450 eV. rev-vdW-DF2 made the structures, from the proposals of the learned potential PET-MAD. RPBE, BEEF-vdW and r²SCAN+rVV10 are single points on those, with all lengths scaled to each one's own lattice. The face is an ideal one, in a small cell with no other defect, and energies are electronic unless they say otherwise. The slab is Rh54, 10.9 Å thick with its lowest 18 atoms held, in a cell of 0.56 nm² by 24.5 Å. Its k-mesh is 3×3 for structures and 4×4 shifted for energies, which are extrapolated from a Gaussian smearing of 0.2 eV, and have a dipole correction. The slab's runs have no spin, and each state was tested for a magnet from one start in rev-vdW-DF2. Against rev-vdW-DF2's, lengths are +1.2% in RPBE, +1.2% in BEEF-vdW, -0.3% in r²SCAN+rVV10. The guest is counted from solid Ir, and the atom that it replaces from solid Rh.", "search": "One Rh atom was replaced in each of 3 of its planes. At each site, PET-MAD relaxed 32 starts up to 1.5 Å off the site, and DFT the lowest one or two that stayed within 2.4 Å of it and left the other atoms on theirs. Any structure in which whole planes of the film had slid was set aside, even if lower, since these values are for the unfaulted film. The guest may be lower between the atoms, on top of the face, or where a neighbour has filled the site, none of which is sought here, and nor is any barrier.", "known_errors": ["Our check against measurements, mostly quoted ones, had only lone atoms in pure metals, with no halogen and only two on a lattice site. It added the interstitials' zero-point energies. For the deepest H's energy against the enthalpy of solution in the bulk, in 14 cases (H), rev-vdW-DF2 was off by a mean 0.11 eV (24% of their mean size), and by 21% in the changes between them, which met our mark. The first figure is 42% in RPBE, 52% in BEEF-vdW and 23% in r²SCAN+rVV10. For the face's state against the deepest, beside the enthalpy of segregation, in 15 cases (C, S, Si and H), rev-vdW-DF2 was off by a mean 0.29 eV (23% of their mean size), and by 56% in the changes between them, which missed our mark. The first figure is 25% in RPBE, 25% in BEEF-vdW and 30% in r²SCAN+rVV10. Those on a lattice site were off by 0.70 eV (50%) and 0.75 eV (79%), against measurements that we had marked beforehand as weak.", "In random samples, the differences between a case's states and tops moved by a mean 0.01 eV (1% of their mean size) and at most 0.10 eV, in 174 cases, with two more k-points each way in rev-vdW-DF2. Lone atoms' formation energies then moved by a mean 0.01 eV (1% of their mean size) and at most 0.14 eV, in 171 cases. The Bader charges' grid wasn't tested.", "Our DFT code, a second code with its own datasets, differed on the energies between states and tops by a mean 0.02 eV (1% of their mean size) and at most 0.14 eV, in 122 cases, and in r²SCAN+rVV10 by a mean 0.02 eV (1% of their mean size) and at most 0.15 eV, in 122 cases. It didn't repeat the formation energies.", "On lattice sites, a larger slab moved those differences in rev-vdW-DF2 by a mean 0.11 eV (13% of their mean size) and at most 0.53 eV, in 18 cases, and the formation energies by a mean 0.09 eV (5% of their mean size) and at most 0.59 eV, in 20 cases.", "Between the atoms, a larger slab moved those differences in rev-vdW-DF2 by a mean 0.08 eV (4% of their mean size) and at most 0.37 eV, in 9 cases, and the formation energies by a mean 0.05 eV (4% of their mean size) and at most 0.20 eV, in 9 cases.", "With three times the starts, on the same potential, 1 of 119 states and 1 of 15 tops were new or over 0.05 eV lower."], "sites": [{"site_under_the_outermost_atoms_Å": 0.0, "the_guest_lies": "in the site", "formation_energy_eV": {"rev-vdW-DF2": 0.05, "RPBE": 0.05, "BEEF-vdW": 0.09, "r²SCAN+rVV10": 0.03, "range": "0.06 eV, of values near zero", "signs": "too near zero to tell"}, "energy_over_that_at_4.3_Å_eV": {"rev-vdW-DF2": 0.13, "RPBE": 0.12, "BEEF-vdW": 0.15, "r²SCAN+rVV10": 0.11, "range": "0.04 eV, 31% of their mean size", "signs": "agree"}, "in_rev-vdW-DF2": {"move_off_the_site_Å": 0.03, "height_over_the_clean_face's_outermost_atoms_Å": -0.03, "nearest_neighbours_Å": {"Rh": [2.64, 2.64, 2.64, 2.67, 2.68, 2.68, 2.68, 2.68, 2.68]}, "bader_charge_e": -0.16, "largest_move_of_a_film_atom_Å": 0.02, "it_and_its_neighbours_Å": "Ir 0.00 0.00 -0.03; Rh -1.35 0.78 -2.16; Rh 1.35 0.78 -2.16; Rh 0.00 -1.56 -2.16; Rh 1.34 2.32 0.01; Rh 2.67 0.00 0.01; Rh -1.34 2.32 0.01; Rh -1.34 -2.32 0.01; Rh -2.68 0.00 0.01; Rh 1.34 -2.32 0.01"}}, {"site_under_the_outermost_atoms_Å": 2.2, "the_guest_lies": "in the site", "formation_energy_eV": {"rev-vdW-DF2": -0.08, "RPBE": -0.08, "BEEF-vdW": -0.06, "r²SCAN+rVV10": -0.08, "range": "0.02 eV, of values near zero", "signs": "agree"}, "energy_over_that_at_4.3_Å_eV": {"rev-vdW-DF2": 0.0, "RPBE": 0.0, "BEEF-vdW": 0.0, "r²SCAN+rVV10": 0.0, "range": "0.00 eV, of values near zero", "signs": "too near zero to tell"}, "in_rev-vdW-DF2": {"move_off_the_site_Å": 0.01, "height_over_the_clean_face's_outermost_atoms_Å": -2.14, "nearest_neighbours_Å": {"Rh": [2.65, 2.65, 2.65, 2.68, 2.68, 2.68, 2.69, 2.69, 2.69, 2.69, 2.69, 2.69]}, "bader_charge_e": -0.06, "largest_move_of_a_film_atom_Å": 0.01, "it_and_its_neighbours_Å": "Ir 0.00 0.00 -2.14; Rh 1.34 -0.78 0.01; Rh 0.00 1.55 0.01; Rh -1.34 -0.78 0.01; Rh -1.34 0.78 -4.33; Rh 1.34 0.78 -4.33; Rh 0.00 -1.55 -4.33; Rh -1.34 -2.33 -2.15; Rh -2.69 0.00 -2.15; Rh -1.34 2.33 -2.15; Rh 1.34 -2.33 -2.15; Rh 1.34 2.33 -2.15; Rh 2.69 0.00 -2.15"}}, {"site_under_the_outermost_atoms_Å": 4.3, "the_guest_lies": "in the site", "formation_energy_eV": {"rev-vdW-DF2": -0.08, "RPBE": -0.07, "BEEF-vdW": -0.06, "r²SCAN+rVV10": -0.08, "range": "0.02 eV, of values near zero", "signs": "agree"}, "in_rev-vdW-DF2": {"move_off_the_site_Å": 0.0, "height_over_the_clean_face's_outermost_atoms_Å": -4.33, "nearest_neighbours_Å": {"Rh": [2.68, 2.68, 2.68, 2.69, 2.69, 2.69, 2.69, 2.69, 2.69, 2.7, 2.7, 2.7]}, "bader_charge_e": -0.12, "largest_move_of_a_film_atom_Å": 0.01, "it_and_its_neighbours_Å": "Ir 0.00 0.00 -4.33; Rh -1.35 -0.78 -2.15; Rh 0.00 1.55 -2.15; Rh 1.35 -0.78 -2.15; Rh -1.34 2.33 -4.34; Rh -2.69 0.00 -4.34; Rh 1.34 2.33 -4.34; Rh 2.69 0.00 -4.34; Rh -1.34 -2.33 -4.34; Rh 1.34 -2.33 -4.34; Rh 1.35 0.78 -6.55; Rh -1.35 0.78 -6.55; Rh 0.00 -1.55 -6.55"}}], "run_times": ["rev-vdW-DF2 single points on a crystal at several volumes in VASP, 2 runs (1 atoms): 359 to 361 s each on 16 vCPUs (AMD EPYC).", "RPBE single points on a crystal at several volumes in VASP, 2 runs (1 atoms): 28 to 35 s each on 16 vCPUs (AMD EPYC, Intel Xeon).", "BEEF-vdW single points on a crystal at several volumes in VASP, 2 runs (1 atoms): 226 to 242 s each on 16 vCPUs (Intel Xeon).", "r²SCAN+rVV10 single points on a crystal at several volumes in VASP, 2 runs (1 atoms): 80 to 82 s each on 16 vCPUs (AMD EPYC).", "a search with the learned potential PET-MAD, 4 runs (54 atoms): 40 to 57 s each on 16 vCPUs (AMD EPYC, Intel Xeon).", "rev-vdW-DF2 relaxation of a slab in VASP, with the learned potential PET-MAD choosing the steps, 5 runs (54 atoms): 1,055 to 1,387 s each on 16 vCPUs (AMD EPYC, Intel Xeon).", "rev-vdW-DF2 single point on a slab in VASP, with Bader's charges by critic2, 4 runs (54 atoms): 815 to 1,159 s each on 16 vCPUs (AMD EPYC, Intel Xeon).", "RPBE, BEEF-vdW and r²SCAN+rVV10 single points on a slab in VASP, 4 runs (54 atoms): 2,144 to 4,252 s each on 16 vCPUs (AMD EPYC, Intel Xeon).", "rev-vdW-DF2 test for spin in VASP, 4 runs (54 atoms): 3,368 to 12,017 s each on 16 vCPUs (AMD EPYC, Intel Xeon)."]}